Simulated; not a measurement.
{"formula": "K2TlAlO4", "space_group": "I-4", "property": "Bader charges", "method": {"name": "r²SCAN, with Bader's analysis of the density", "program": "our DFT code", "known_error": "In our tests on over 100 crystals, our DFT code's and VASP's mean charges of an element differed by 0.01 e in the median, and by about 0.3 e at most, in perchlorates, where our DFT code's match a calculation with all the electrons."}, "notes": ["A Bader charge is not an oxidation state: in a salt it's usually smaller, and in an alloy it also counts how the atoms share the space.", "Our own script averages the atoms' charges, and gives any maximum of the density on a bond between two like atoms of a non-metal or metalloid to those atoms.", "The values leave out spin–orbit coupling.", "The remaining notes are on the crystal's structure and ground state.", "The gap in r²SCAN is typically 20 to 30% too narrow, by our tests."], "structure": {"cell": {"a": 5.856, "c": 7.684}, "sites": [["K", "2a", 0, 0, 0], ["K", "2c", 0, 0.5, 0.25], ["Tl", "2b", 0, 0, 0.5], ["Al", "2d", 0, 0.5, 0.75], ["O", "8g", 0.1489, 0.2851, 0.6333]], "relaxed_in": "r²SCAN", "starting_structure": "a calculated one from the Alexandria database"}, "values": {"mean_charges_e": {"K": 0.84, "Tl": 1.46, "Al": 2.54, "O": -1.42}, "mean_basin_volumes_Å3": {"K": 19.1, "Tl": 19.5, "Al": 3.7, "O": 17.6}}, "ground_state": {"method": "r²SCAN", "program": "our DFT code", "energy_above_hull_meV_per_atom": 75, "magnetic_order": "none"}, "run_times": {"this_property": ["Our DFT code, r²SCAN single point with Bader charges (8 atoms, 7×7×7 k-mesh): 23 s on 4 vCPUs (Intel Xeon)."]}}